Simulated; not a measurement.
{"formula": "BeCN2", "space_group": "I-4m2", "property": "point defect", "of": {"defect": "interstitial N"}, "method": {"name": "r²SCAN supercell at one k-point, searched from several starting structures in PBEsol, corrected for its size, and set against HSE06's band edges", "program": "VASP 6.6.1, with our DFT code for the band edges and the permittivity, and pydefect 0.10.1 for the correction", "known_error": "This sort of defect wasn't checked systematically, but donors' levels deeper than 0.1 eV were 0.4 eV from measured ones on average, and anion vacancies' 0.6 eV, and localised holes were up to 0.8 eV too deep; formation energies were 0.5 eV off for Schottky and Frenkel pairs, nearly all in halides, and a like calculation of neutral oxygen vacancies was 0.8 eV off."}, "notes": ["Charges from +1 to −3 were calculated, in a supercell of 80 atoms whose images lie 9.5 Å apart. There, at one mean-value k-point, away from Γ, VASP relaxed 16 defect structures with PBEsol, and then, with r²SCAN, the best at each charge that the defect held. A relaxation stops, often at its first step in the second functional, once it is predicted to gain under 4 meV more in the first or 8 meV in the second, and that gain is counted. One that runs out of steps may have up to 50 meV left. The size correction (after Kumagai and Oba) uses a static permittivity of 4.4 to 10.4 by axis.", "The remaining notes are on the crystal's structure and ground state.", "The gap in r²SCAN is typically 20 to 30% too narrow, by our tests."], "caution": "Some of these results are doubtful; see the notes after them.", "values": {"host_band_gap_eV": 5.01, "stable_charges": [1, 0, -1, -2, -3], "transition_levels": [{"charges": "+1/0", "above_valence_band_eV": 1.07, "below_conduction_band_eV": 3.93}, {"charges": "0/-1", "above_valence_band_eV": 1.87, "below_conduction_band_eV": 3.13}, {"charges": "-1/-2", "above_valence_band_eV": null, "below_conduction_band_eV": null}, {"charges": "-2/-3", "above_valence_band_eV": 4.36, "below_conduction_band_eV": 0.65, "kind": "hole localised at the defect"}], "formation_energy_with_fermi_level_at_valence_band_top_eV": {"+1": 4.14, "0": 5.21, "-1": 7.09, "-2": 9.41, "-3": 13.77}, "formation_energy_with_fermi_level_in_mid_gap_eV": 4.4, "growth_for_these_energies": {"chemical_potentials_from_elements_at_0_K_eV": {"N": -0.09}, "in_equilibrium_with": ["elemental C", "solid Be₃N₂ from the Materials Project"]}, "unpaired_electrons": {"+1": 0, "0": 1, "-1": 0, "-2": 1, "-3": 0}, "capture_of_a_carrier": {"charge_before": 0, "captures": "electron", "zero_phonon_line_eV": 3.13, "relaxation_energy_eV": 0.71, "mean_phonon_energy_meV": 129, "huang_rhys_factor": null, "classical_barrier_to_nonradiative_capture_eV": 2.06, "emission_peak_if_radiative_eV": 2.42, "emission_width_at_300_K_eV": 0.72}}, "structure": {"cell": {"a": 2.97, "c": 8.571}, "sites": [["Be", "2a", 0, 0, 0], ["C", "2c", 0, 0.5, 0.25], ["N", "4f", 0, 0.5, 0.1076]], "relaxed_in": "r²SCAN", "starting_structure": "a calculated one from the Alexandria database"}, "ground_state": {"method": "r²SCAN", "program": "our DFT code", "energy_above_hull_meV_per_atom": 57, "magnetic_order": "none"}, "notes_on_the_results": {"notes": ["Aligned by the mean electrostatic potential, HSE06's valence-band top lies 0.53 eV below r²SCAN's, and its conduction-band bottom 0.35 eV above r²SCAN's, whose gap is 4.12 eV with the supercell's settings. Unless it is said below, a deep level stays put while those edges move, so its depth changes by that edge's shift.", "The level (−1/−2) isn't settled, since if the localised hole comes out too deep, it comes out too near the valence band. The crossing (−1/−3) doesn't depend on that, and lies 3.34 eV above the valence-band top. At the level (−2/−3) the hole is localised on and around one N (one with 1 Be and 2 C neighbours). Its energy is taken from the orbital that it empties, in the distorted cell with that orbital filled, since r²SCAN would spread it out, and moves with the valence-band top from r²SCAN to HSE06.", "At a charge of −3, it has 2 C at 1.38 to 1.42 Å and 1 Be at 1.64 Å, and one Be atom has moved 0.8 Å towards it. At a charge of −1, it has 2 C at 1.37 Å. At a charge of 0, with one unpaired electron and 66% of the atoms' spin on one N, it has 2 C at 1.36 to 1.43 Å and 1 N at 1.64 Å. At a charge of +1, it has 2 N at 1.47 to 1.55 Å and 1 C at 1.55 Å, and one N atom has moved 0.8 Å off its site. At a charge of −2 the defect has the localised hole. 38% of its orbital is on one N, with 46% in all on three more N nearby. The first N's 2 bonds to C, of 1.38 to 1.42 Å, change by between −0.02 and +0.03 Å, and its bond to Be, of 1.64 Å, lengthens by 0.08 Å.", "By these energies the crystal can't form from N₂ at 1000 K and 1 bar (−1.03 eV for N), so the growth that needs the least of that gas is taken, whether or not it is the best. From its element at 0 K, whatever else that would form, it costs 0.09 eV less.", "At a charge of 0 the defect can capture an electron from the conduction-band bottom, which frees 3.13 eV. The atoms then move, by 2.0 amu^½ Å in mass-weighted distance, and give 0.71 eV to phonons, so the emission peaks at 2.42 eV. Of that relaxation, 0.23 eV is the correction for the cell's size, mostly for the ions' polarisation beyond it. The motion and its forces are only those within the cell. By the forces that set off that motion, the phonons' mean energy is 129 meV, and so the Huang–Rhys factor is 5.5. That makes the band 0.71 eV wide at half its height in the cold, and 0.72 eV at 300 K. The two states' parabolas cross 2.1 eV up, which is the classical barrier to capture without light. Any error in HSE06's gap passes into these energies. Stiff modes rule the phonons' mean energy, and far softer ones the atoms' motion, so that Huang–Rhys factor can't be trusted. The electron is taken from its band's edge, though by this method it first traps itself in this crystal, by perhaps 0.74 eV, which would lower the zero-phonon line by as much. In our tests in GaN, this method's emission peaks were 0.15 to 0.9 eV too low.", "These numbers aren't settled, and are only for information. Counted from the valence-band top, the runs put the level (−1/−2) at 2.32 eV.", "With the Fermi level less than 0.42 eV below the conduction-band bottom its energy is below zero, so it would form until it had pushed the Fermi level back.", "The size correction reaches 2.5 eV, so the energy at a charge of −3 is less sure. By this method, the last electron at a charge of −3 is bound hardly more deeply, if at all, than one that traps itself in the perfect crystal, which gains perhaps 0.74 eV with its self-interaction avoided. So it may belong or pass to the host, and that charge may not be stable. Each charge's spin was chosen at a k-point that splits degenerate levels, and in PBEsol unless another came close there, so a higher one may be the true one. Only its likeliest places were calculated, so a lower one may have been missed. Only the nearest neighbours are listed, so longer bonds may be left out. HSE06 often makes so wide a gap too narrow, by a few tenths of an eV or, in the widest, by over 2 eV, so levels may lie further from one edge or both than is given, and one just inside the true gap may be missed. The edges' error also passes into the formation energies of charged states, and of those with a shallow or localised carrier.", "The remaining notes are on the crystal's structure and ground state.", "The crystal lies 57 meV per atom above another structure of this formula, one from our own calculations in space group Cmc2_1."]}, "run_times": {"this_property": ["Our DFT code, r²SCAN single point (4 atoms, 243 k-points): 4 s on 4 vCPUs (AMD EPYC).", "Our DFT code, HSE06 single point with band energies (4 atoms, 147 k-points, bands at 4 k-points): 41 s on 16 vCPUs (AMD EPYC).", "Our DFT code, r²SCAN single point with band energies (4 atoms, 512 k-points, bands at 4 k-points): 4 s on 4 vCPUs (AMD EPYC).", "Our DFT code, r²SCAN DFPT Γ-point phonons, permittivity and Born charges with their ground state (4 atoms, 243 k-points, further k-points of its own for the field's response): 11 s on 4 vCPUs (AMD EPYC).", "pydefect, finite-size charge corrections, 26 runs: 3 to 9 s each on 4 vCPUs, summing to 2.4 min.", "Its runs, timed or not, include those on the perfect crystal, and any on an element, but not those behind its hull of competing phases."]}}